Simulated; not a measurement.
{"formula": "YRh2Ga2", "space_group": "I4/mmm", "property": "Bader charges", "method": {"name": "r²SCAN, with Bader's analysis of the density", "program": "our DFT code", "known_error": "In our tests on over 100 crystals, our DFT code's and VASP's mean charges of an element differed by 0.01 e in the median, and by about 0.3 e at most, in perchlorates, where our DFT code's match a calculation with all the electrons."}, "notes": ["A Bader charge is not an oxidation state: in a salt it's usually smaller, and in an alloy it also counts how the atoms share the space.", "Our own script averages the atoms' charges, and gives any maximum of the density on a bond between two like atoms of a non-metal or metalloid to those atoms.", "Electrons between the atoms, as in an electride, count as an atom's unless the density has a maximum there."], "caution": "The crystal's structure or ground state is in some doubt; see the notes after the results.", "values": {"mean_charges_e": {"Y": 1.82, "Rh": -0.91, "Ga": 0.0}, "mean_basin_volumes_Å3": {"Y": 15.8, "Rh": 20.4, "Ga": 15.8}}, "structure": {"cell": {"a": 4.218, "c": 9.909}, "sites": [["Y", "2a", 0, 0, 0], ["Rh", "4d", 0, 0.5, 0.25], ["Ga", "4e", 0, 0, 0.3736]], "relaxed_in": "r²SCAN", "starting_structure": "a calculated one from the Alexandria database"}, "ground_state": {"method": "r²SCAN", "program": "our DFT code", "energy_above_hull_meV_per_atom": 4, "magnetic_order": "none"}, "notes_on_the_results": {"notes": ["The remaining notes are on the crystal's structure and ground state.", "Learned potentials relaxed some other structures of this formula and put them higher, and DFT didn't calculate them, so one may still be lower."]}, "run_times": {"this_property": ["Our DFT code, r²SCAN single point with Bader charges (5 atoms, 972 k-points): 19 s on 4 vCPUs (Intel Xeon)."]}}